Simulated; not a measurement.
{"formula": "Y3As2Te", "space_group": "P-3m1", "property": "Bader charges", "method": {"name": "r²SCAN+rVV10, with Bader's analysis of the density", "program": "our DFT code", "known_error": "In our tests on over 100 crystals, our DFT code's and VASP's mean charges of an element differed by 0.01 e in the median, and by about 0.3 e at most, in perchlorates, where our DFT code's match a calculation with all the electrons."}, "notes": ["A Bader charge is not an oxidation state: in a salt it's usually smaller, and in an alloy it also counts how the atoms share the space.", "Our own script averages the atoms' charges, and gives any maximum of the density on a bond between two like atoms of a non-metal or metalloid to those atoms.", "Electrons between the atoms, as in an electride, count as an atom's unless the density has a maximum there.", "The values leave out spin–orbit coupling."], "values": {"mean_charges_e": {"Y": 1.76, "As": -1.94, "Te": -1.41}, "mean_basin_volumes_Å3": {"Y": 16.0, "As": 33.7, "Te": 40.0}}, "structure": {"cell": {"a": 4.162, "c": 10.361}, "sites": [["Y", "1a", 0, 0, 0], ["Y", "2d", "1/3", "2/3", 0.3051], ["As", "2d", "1/3", "2/3", 0.8398], ["Te", "1b", 0, 0, 0.5]], "relaxed_in": "r²SCAN+rVV10", "starting_structure": "a calculated one from the Open Quantum Materials Database"}, "ground_state": {"method": "r²SCAN+rVV10", "program": "our DFT code", "energy_above_hull_meV_per_atom": 1, "magnetic_order": "none"}, "run_times": {"this_property": ["Our DFT code, r²SCAN+rVV10 single point with Bader charges (6 atoms, 576 k-points): 24 s on 4 vCPUs (AMD EPYC)."]}}